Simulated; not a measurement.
{"formula": "Hf2Zr2Ti3", "space_group": "C2/m", "property": "relaxed structure and formation energy", "method": {"name": "r²SCAN", "program": "dft", "known_error": "On alloys and other crystals with few anions or none in our tests, it missed measured formation enthalpies by 0.05 eV per atom and volumes by 1.5% on average. Its competing phases and elements may have used any of our builds. Put on one zero, their energies agreed within 0.13 meV per atom in nine of ten, but about one magnetic run in fifty ended in another state."}, "notes": ["The values with spin–orbit coupling rest on a further run, with no atom moved. All the others leave it out.", "The hull is built from a list of measured and predicted phases of these elements, in the same method. Most of those were relaxed by a learned potential and then loosely by DFT, which in a few left the potential's cell as it was.", "In our tests the cohesive energies of 22 transition metals missed by 0.4 eV per atom on average, and a compound carries its elements' errors in proportion.", "The states at the Fermi level are averaged over about 0.1 eV.", "A label such as Ti1 counts that element's sites, in the structure's order.", "The formation energy is relative to hcp Hf, ω-Zr (lower in r²SCAN than its usual form) and ω-Ti (lower in r²SCAN than its usual form).", "Our list of phases has no other structure of this formula, so none was compared."], "values": {"formation_energy_eV_per_atom": 0.092, "energy_above_hull_meV_per_atom": 112, "cohesive_energy_eV_per_atom": 5.36, "band_gap_eV": 0.0, "states_at_fermi_level_per_eV_per_atom": 1.1, "unenhanced_sommerfeld_coefficient_mJ_per_K2_per_mol_of_atoms": 2.59, "density_g_per_cm3": 7.95, "volume_Å3_per_atom": 20.37, "magnetic_order": "none", "formation_energy_with_spin_orbit_eV_per_atom": 0.088, "band_gap_with_spin_orbit_eV": 0.0, "states_at_fermi_level_with_spin_orbit_per_eV_per_atom": 1.11, "dimensions_of_bonding": 3, "is_polar": false, "nearest_neighbours_Å": {"Zr–Ti": 2.8, "Hf–Ti": 2.88}, "neighbours": {"Hf": "5 Ti (1 at 2.88, 2 at 3.14 and 2 at 3.15 Å), 4 Hf (2 at 3.02 and 2 at 3.14 Å) and 4 Zr (2 at 3.19 and 2 at 3.25 Å)", "Zr": "4 Ti (1 at 2.80, 1 at 2.91 and 2 at 3.00 Å), 3 Zr (1 at 2.90 and 2 at 3.02 Å) and 4 Hf (2 at 3.19 and 2 at 3.25 Å)", "Ti1": "2 Zr at 2.91 Å, 6 Ti (4 at 3.00 and 2 at 3.02 Å) and 4 Hf at 3.15 Å [cuboctahedron]", "Ti2": "3 Zr (1 at 2.80 and 2 at 3.00 Å), 3 Hf (1 at 2.88 and 2 at 3.14 Å) and 6 Ti (2 at 3.00, 2 at 3.02 and 2 at 3.43 Å) [anticuboctahedron]"}, "lowest_mixture_of_other_formulas": [{"formula": "HfTi2", "space_group": "P6/mmm", "share_of_atoms": 0.429, "formation_energy_eV_per_atom": -0.017, "structure_is_from": "OQMD"}, {"formula": "HfZr2", "space_group": "P6/mmm", "share_of_atoms": 0.429, "formation_energy_eV_per_atom": -0.03, "structure_is_from": "OQMD"}, {"formula": "Ti", "share_of_atoms": 0.143}], "energy_above_that_mixture_meV_per_atom": 112}, "structure": {"cell": {"a": 14.163, "b": 3.024, "c": 7.634, "beta": 119.26}, "sites": [["Hf", "4i", 0.3567, 0, 0.1484], ["Zr", "4i", 0.0789, 0, 0.4309], ["Ti", "2a", 0, 0, 0], ["Ti", "4i", 0.2969, 0, 0.729]], "relaxed_in": "r²SCAN", "before_relaxation": {"source": "a calculated one from the Alexandria database", "space_group": "C2/m", "cell": {"a": 14.065, "b": 3.035, "c": 7.691, "beta": 119.26}, "sites": [["Hf", "4i", 0.3567, 0, 0.1513], ["Zr", "4i", 0.0805, 0, 0.4305], ["Ti", "2a", 0, 0, 0], ["Ti", "4i", 0.2988, 0, 0.7358]]}}, "notes_on_the_results": {"notes": ["DFT reaches this structure both by itself and after a learned potential has taken the relaxation's first steps. No distortion of lower symmetry was looked for, except any that an order of spins or orbitals brings, so the crystal may be unstable against one.", "No lower state came from starting with parallel or opposed spins."]}, "run_times": {"relaxation_and_ground_state": ["The learned potential PET-MAD, first guess at the structure, which DFT may not use (7 atoms): 12 s on 4 vCPUs (AMD EPYC).", "r²SCAN single point, 18 runs (7 atoms): from 14 s (240 k-points, light settings) to 1.7 min (225 k-points, spin-polarised, light settings) on 4 vCPUs (Intel Xeon), summing to 12 min.", "r²SCAN single point, 5 runs: from 11 s (7 atoms, 640 k-points) to 39 s (14 atoms, 144 k-points, spin-polarised, light settings) on 16 vCPUs, summing to 2.4 min.", "r²SCAN relaxation (7 atoms, 288 k-points, 7 steps): 24 s on 16 vCPUs (Intel Xeon).", "r²SCAN relaxation (7 atoms, 108 k-points, 3 steps): 22 s on 4 vCPUs (Intel Xeon).", "r²SCAN single point with band energies (7 atoms, 320 k-points, bands at 477 k-points): 13 s on 16 vCPUs (AMD EPYC).", "r²SCAN single point with density of states (7 atoms, 144 k-points, 1,152-point k-mesh for the density of states): 5 s on 16 vCPUs (AMD EPYC).", "r²SCAN+SOC single point with density of states (7 atoms, 144 k-points, 1,152-point k-mesh for the density of states): 24 s on 16 vCPUs (AMD EPYC).", "Together these used 1.8 vCPU-hours."]}}